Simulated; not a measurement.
{"formula": "TaRuRhAl", "space_group": "F-43m", "property": "plasma frequency and Fermi velocity", "method": {"name": "r²SCAN", "program": "The DFT code and BoltzTraP2 26.3.1", "known_error": "In our tests on 28 metals, its plasma frequencies missed the measured ones by 13% in the median and were mostly too high, most of all in the magnets Fe and FeSn, at 1.7 and 2.6 times the measured."}, "notes": ["BoltzTraP2 interpolated the bands from 120 irreducible k-points. The sums over the Fermi surface are at 300 K, without spin–orbit coupling. The plasma frequency is Drude's, unscreened. All electrons are taken to have one mean free path λ, which isn't calculated. Correlations that make electrons heavier are left out.", "These are the figures of the magnetic order that is given, and can change much with that order.", "The remaining notes are on the crystal's structure and ground state.", "The magnetic orders were compared without spin–orbit coupling, which is strong on Rh, and can change which is lowest."], "caution": "The crystal's structure or ground state is in some doubt; see the notes after the results.", "values": {"plasma_frequency_eV": 3.52, "rms_fermi_velocity_1e5_m_per_s": 3.43, "resistivity_times_mean_free_path_1e-16_ohm_m2": 14.3, "spin_polarisation_of_current_percent": 40}, "structure": {"cell": {"a": 6.175}, "sites": [["Ta", "4a", 0, 0, 0], ["Ru", "4c", 0.25, 0.25, 0.25], ["Rh", "4d", 0.75, 0.75, 0.75], ["Al", "4b", 0.5, 0.5, 0.5]], "relaxed_in": "r²SCAN", "starting_structure": "a calculated one from the Alexandria database"}, "ground_state": {"method": "r²SCAN", "program": "dft", "energy_above_hull_meV_per_atom": 100, "magnetic_order": "ferromagnetic", "kind_of_order_is_decided_in_this_method": false}, "notes_on_the_results": {"notes": ["The mean plasma frequency is 2.95 eV for the majority spin and 1.92 eV for the minority spin, which add in squares. In these sums the two spins have 0.38 and 0.21 states per eV and atom, with root-mean-square velocities of 3.57 and 3.16 × 10⁵ m/s. With one relaxation time, the current's spin polarisation is 40%, in favour of the majority spin.", "The remaining notes are on the crystal's structure and ground state.", "The search of magnetic orders also led to another form, with space group I-4m2 and 14.68 Å³ per atom, which is 26 meV per atom lower, and which the energy above the hull doesn't count.", "The magnetic order is undecided, since the lowest states are too close to rank with confidence. DFT often gives a metal weak moments that the real one lacks, so this one's may not be real."]}, "run_times": {"this_property": ["r²SCAN single point with band energies, 2 runs (4 atoms, 16×16×16 k-mesh, spin-polarised): 16 s (bands at 120 k-points) and 19 s (bands at 56 k-points) on 4 vCPUs (AMD EPYC).", "r²SCAN single point with band energies (4 atoms, 16×16×16 k-mesh, bands at 320 k-points, spin-polarised): 12 s on 16 vCPUs (AMD EPYC).", "BoltzTraP2, band interpolation and Boltzmann transport, 2 runs (4 atoms, 6 bands): 7 s (56 irreducible k-points) and 7 s (120 irreducible k-points) on 4 vCPUs (Intel Xeon).", "Together these used 6.5 vCPU-minutes."]}}